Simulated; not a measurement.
{"formula": "NiVO4", "space_group": "Cm", "property": "refractive index and optical absorption", "method": {"name": "r²SCAN+U by independent particles, moved to HSE06's gap, without excitons, local fields, phonons or spin–orbit coupling", "program": "dft", "known_error": "We have no test on magnets, and in our tests on 54 other crystals with direct gaps over 1.2 eV, it missed the refractive index measured below the gap by 3% on average."}, "notes": ["The onsets share the error of HSE06's gap. In our tests on 44 magnetic insulators of 3d metals, HSE06 missed the measured gap, mostly an edge of absorption, by 0.7 eV on average, and was usually too wide.", "Coordinates of k are in the reciprocal axes of the conventional cell.", "The remaining notes are on the crystal's structure and ground state.", "In our tests on oxides, the gap in r²SCAN with a U missed measured ones by 0.5 eV on average, and was about as often too wide as too narrow.", "r²SCAN+U can choose the wrong magnetic order, or give one to a crystal that really has none."], "caution": "Some of these results are doubtful; see the notes after them.", "structure": {"cell": {"a": 8.667, "b": 6.354, "c": 5.606, "beta": 129.81}, "sites": [["Ni", "2a", 0, 0, 0], ["Ni", "2a", 0.4834, 0, 0.73], ["V", "2a", 0.0346, 0, 0.5371], ["V", "2a", 0.5175, 0, 0.2851], ["O", "2a", 0.2924, 0, 0.7937], ["O", "2a", 0.3066, 0, 0.2967], ["O", "2a", 0.6581, 0, 0.1639], ["O", "2a", 0.684, 0, 0.6812], ["O", "4b", 0.4872, 0.3123, 0.7264], ["O", "4b", 0.4887, 0.3053, 0.2503]], "relaxed_in": "r²SCAN+U (U = 2.4 eV on Ni and 1 eV on V)", "starting_structure": "a calculated one from the Alexandria database"}, "values": {"refractive_index_at_long_wavelengths": 3.03, "electronic_permittivity": 9.2, "refractive_index_at_589_nm": 3.57, "refractive_index_at_589_nm_by_polarisation": {"at 51° from a": 3.23, "at 11° from c": 3.69, "along b": 3.76}, "birefringence_at_long_wavelengths": 0.63, "birefringence_at_589_nm": 0.527, "abbe_number": null, "onset_of_direct_absorption_at_1_per_μm_eV": 1.6, "onset_above_band_gap_eV": 0.0, "onset_of_direct_absorption_at_10_per_μm_eV": 1.82, "direct_absorption_at_589_nm_per_μm": 16, "efficiency_of_an_ideal_solar_cell_0.5_μm_thick_by_direct_absorption_percent": 30.5}, "ground_state": {"method": "r²SCAN+U", "program": "dft", "energy_above_hull_meV_per_atom": 136, "magnetic_order": "ferromagnetic"}, "notes_on_the_results": {"notes": ["Every transition is moved up by 0.97 eV, which makes the least direct gap 1.60 eV, as in HSE06. That is also its band gap.", "The transition across r²SCAN+U's least direct gap, at a point near k = (0, 0.19, 0.5), is weak: its Kane energy 2|p|²/m is 0.25 eV, as a mean over polarisations. The first transition at that point whose mean Kane energy is 1 eV or more lies 2.93 eV higher.", "The polarisations' onsets lie close together: their spread, from where one reaches 1 per μm to where all do, is 0.06 eV.", "Up to 9 eV, the mean ε₂, smoothed, has peaks of 9.2 at 2.4 eV, 11 at 4.2 eV and 6.6 at 7.0 eV.", "Light of 589 nm lies above the direct gap, so the index there is the real part of a complex one, which we haven't tested and which can change fast with the wavelength. The mean index doesn't rise from 656 nm to 486, where it is 3.59 and 2.81, so it has no Abbe number.", "Sunlight (AM1.5G) offers 25.5 mA/cm² above the band gap of 1.60 eV, of which a film 500 nm thick on a mirror, with no reflection at its front, absorbs 25.5. With only the radiative loss of a perfect absorber with that gap, a film's efficiency would be 30.5%. That is as uncertain as the absorption near the edge.", "The shift exceeds the gap that it corrects, so the strength of the absorption near the edge is uncertain. Where that absorption is strong, the index is uncertain too, even at long wavelengths. In a magnet one shift for all transitions is crude, and those within an ion's own shell, which colour many such crystals, are missing.", "The remaining notes are on the crystal's structure and ground state.", "The crystal's relaxation began in space group I4_1md with 12 atoms in the primitive cell, and didn't keep that symmetry."]}, "run_times": {"this_property": ["HSE06 single point with band energies (12 atoms, 60 k-points, bands at 6 k-points, spin-polarised): 40 s on 16 vCPUs (AMD EPYC).", "r²SCAN+U single point with independent-particle optics, 2 runs (12 atoms, 7×7×7 k-mesh, spin-polarised): 73 s (1 k-point for the optics, 36 empty bands) and 6.5 min (50 empty bands) on 16 vCPUs (AMD EPYC).", "Together these used 2.2 vCPU-hours."]}}